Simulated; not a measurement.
{"formula": "Y2AuZn4Al3", "space_group": "P-4m2", "property": "Mössbauer parameters", "of": {"nucleus": "197Au"}, "method": {"name": "r²SCAN", "program": "dft", "known_error": "Those of linear gold(I) were 11 to 38% too small, and those of square-planar gold(III) up to 1.9 mm/s off, most of all where the measured one is near zero."}, "notes": ["Spin–orbit coupling is left out, which can move the gradients at and beside Au. In our tests it moved some heavy elements' by next to nothing, and Bi's in Bi₂Se₃ by over half.", "The line was fitted to shifts from −1.47 to +2.45 mm/s, so one outside that range may be further off."], "values": {"sites": {"Au": {"isomer_shift_mm_per_s": null, "quadrupole_splitting_mm_per_s": -0.77, "Vzz_1e21_V_per_m2": -7.24, "asymmetry": 0, "Vzz_axis": "along c"}}}, "structure": {"cell": {"a": 4.144, "c": 10.747}, "sites": [["Y", "2g", 0, 0.5, 0.2535], ["Au", "1a", 0, 0, 0], ["Zn", "1c", 0.5, 0.5, 0.5], ["Zn", "1d", 0, 0, 0.5], ["Zn", "2g", 0, 0.5, 0.8576], ["Al", "1b", 0.5, 0.5, 0], ["Al", "2g", 0, 0.5, 0.6338]], "relaxed_in": "r²SCAN", "starting_structure": "a calculated one from the Alexandria database"}, "ground_state": {"method": "r²SCAN", "program": "dft", "energy_above_hull_meV_per_atom": 78, "magnetic_order": "none"}, "notes_on_the_results": {"notes": ["The parameters are for atoms at rest. Velocities are for the γ ray of 77.3 keV. The splitting has the sign of eQVzz, for the ground level's tabulated quadrupole moment Q of +547 mb (Stone, IAEA, INDC(NDS)-0833, 2021).", "At Au the isomer shift comes out as +3.32 mm/s.", "By Löwdin's projections in the DFT code, Au's d orbitals hold 9.65 electrons, and dxy + dx²−y² − (dxz + dyz)/2 − dz² is −0.01, with z along the axis of Vzz. These counts move charge from anions to cations, so they compare only between sites with like neighbours, and to about 0.03 electron. A positive imbalance makes Vzz more positive, but uneven p orbitals, which aren't counted, often outweigh it.", "The isomer shift is against a source in Pt, from the density at the nucleus by a straight line that is fitted to the measured shifts of 12 sites. It misses those by nearly a fifth of their range, so the shift isn't given as a value."]}, "run_times": {"this_property": ["r²SCAN single point with electric field gradients (10 atoms, 2,250 k-points): 2.3 min on 4 vCPUs (Intel Xeon).", "r²SCAN single point with electric field gradients on a coarser k-mesh as a check (10 atoms, 968 k-points): 43 s on 4 vCPUs (Intel Xeon).", "r²SCAN single point (10 atoms, 486 k-points): 41 s on 4 vCPUs (Intel Xeon).", "Together these used 15 vCPU-minutes."]}}